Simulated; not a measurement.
{"formula": "CrP2O6", "space_group": "C2/c", "property": "relaxed structure and formation energy", "method": {"name": "r²SCAN+U (U = 1 eV on Cr)", "program": "dft", "known_error": "On oxides and halides with a U in our tests, it missed measured formation enthalpies by 0.03 eV per atom and volumes by 1% on average. Its competing phases and elements may have used any of our builds. Put on one zero, their energies agreed within 0.13 meV per atom in nine of ten, but about one magnetic run in fifty ended in another state."}, "notes": ["A learned potential took the relaxation's first steps, and DFT finished it. No distortion of lower symmetry was looked for, except any that an order of spins or orbitals brings, so the crystal may be unstable against one.", "The hull is built from a list of measured and predicted phases of these elements, in the same method. Most of those were relaxed by a learned potential and then loosely by DFT, which in a few left the potential's cell as it was.", "The energies of the metals with a U, and of O₂, F₂ and Cl₂, each have a shift that is fitted to measured formation enthalpies.", "A label such as O1 counts that element's sites, in the structure's order.", "The formation energy is relative to Cr's fitted energy, black P (measured enthalpies usually start from red P or else from white P, which lies higher) and O₂'s fitted energy.", "The relaxed crystal is itself among the listed phases, one from the Materials Project.", "In our tests on oxides, the gap in r²SCAN with a U missed measured ones by 0.5 eV on average, and was about as often too wide as too narrow.", "r²SCAN+U can choose the wrong magnetic order, or give one to a crystal that really has none."], "caution": "Some of these results are doubtful; see the notes after them.", "structure": {"cell": {"a": 10.193, "b": 9.018, "c": 4.966, "beta": 109.51}, "sites": [["Cr", "4e", 0, 0.1118, 0.25], ["P", "8f", 0.2154, 0.4083, 0.2352], ["O", "8f", 0.1277, 0.0796, 0.658], ["O", "8f", 0.1509, 0.2598, 0.1846], ["O", "8f", 0.1558, 0.4958, 0.4508]], "relaxed_in": "r²SCAN+U (U = 1 eV on Cr)", "before_relaxation": {"source": "a calculated one from the Materials Project", "space_group": "C2/c", "cell": {"a": 10.249, "b": 9.289, "c": 5.015, "beta": 109.04}, "sites": [["Cr", "4e", 0, 0.1128, 0.25], ["P", "8f", 0.2133, 0.4104, 0.2385], ["O", "8f", 0.1298, 0.0767, 0.6579], ["O", "8f", 0.1487, 0.2653, 0.1866], ["O", "8f", 0.1536, 0.4946, 0.4566]]}}, "values": {"formation_energy_eV_per_atom": -2.315, "energy_above_hull_meV_per_atom": 79, "band_gap_eV": 1.51, "gap_is_direct": false, "least_direct_gap_eV": 1.75, "density_g_per_cm3": 3.24, "volume_Å3_per_atom": 11.95, "magnetic_order": "antiferromagnetic", "kind_of_order_is_decided_in_this_method": true, "net_moment_μB_per_formula_unit": 0.0, "dimensions_of_bonding": 3, "is_polar": false, "nearest_neighbours_Å": {"P–O": 1.48, "Cr–O": 2.03}, "neighbours": {"Cr": "6 O (2 at 2.03, 2 at 2.14 and 2 at 2.30 Å) [CrO₆ octahedron, uneven bonds, angles 83 to 103°]", "P": "4 O at 1.48 to 1.60 Å", "O1": "1 P at 1.51 Å and 2 Cr at 2.03 and 2.30 Å", "O2": "1 P at 1.48 Å and 1 Cr at 2.14 Å (P–O–Cr 147°)", "O3": "2 P at 1.59 and 1.60 Å (138° apart)"}, "shortest_distances_of_other_pairs_Å": {"Cr–Cr": 3.2}, "lowest_mixture_of_other_formulas": [{"formula": "Cr2P4O13", "space_group": "P2_1/c", "share_of_atoms": 0.844, "formation_energy_eV_per_atom": -2.445, "structure_is_from": "the Materials Project"}, {"formula": "CrPO4", "space_group": "Imma", "share_of_atoms": 0.133, "formation_energy_eV_per_atom": -2.47, "structure_is_from": "the Materials Project"}, {"formula": "P", "share_of_atoms": 0.022}], "energy_above_that_mixture_meV_per_atom": 79}, "notes_on_the_results": {"notes": ["In a separate calculation of its elastic constants at 0 K, a strain lowered the structure's energy, so it came out mechanically unstable. These values are for it undistorted.", "Through its 6 O, Cr shares edges with 2 Cr, and corners with 6 P. Through its 4 O, P shares corners with 3 Cr and 2 P (P–O–P 138°).", "Another structure of this formula, one from the Materials Project in space group C2/c too but with its atoms arranged differently, lies 28 meV per atom below the crystal. That structure has a formation energy of −2.343 eV per atom and 12.8 Å³ per atom, and is listed with 36 atoms in its primitive cell. On its own mesh of k-points, that structure's gap is 2.3 eV in r²SCAN+U (a full calculation may find another magnetic order, and a gap that differs by about 1 eV).", "Occupations of the d shells' natural orbitals, out of 1 for each spin, with U = 1 eV on Cr: Cr, majority 0.99 × 3, 0.98, 0.18 and minority 0.13, 0.09, 0.04 × 2, 0.03.", "The electrons with a U may settle in several states, and this is the lowest that a search found in this cell.", "The band gap is indirect, from the zone-boundary point k = (1, 0, −0.5) to the zone-boundary point k = (0, 0, 0.5). The least direct gap lies at the zone-boundary point k = (1, 0, −0.5). Here k is in the reciprocal axes of the conventional cell."]}, "run_times": {"relaxation_and_ground_state": ["The learned potential PET-OMat, first guess at the structure, which DFT may not use (18 atoms): 9 s on 4 vCPUs (Intel Xeon).", "r²SCAN+U single point, 2 runs (18 atoms, 45 k-points, spin-polarised): 3 s each on one H100 GPU.", "r²SCAN+U single point, 6 runs (18 atoms, spin-polarised, light settings): from 13 s (48 k-points) to 19 s (45 k-points) on 4 vCPUs (AMD EPYC), summing to 96 s.", "r²SCAN+U single point, 12 runs (spin-polarised): from 5 s (18 atoms, 24 k-points, light settings) to 56 s (18 atoms, 196 k-points) on 16 vCPUs, summing to 2.9 min.", "r²SCAN+U search for the lowest filling of the orbitals, 2 runs (18 atoms, 12 k-points, spin-polarised, light settings): 12 to 15 s each on 4 vCPUs.", "r²SCAN+U relaxation, 2 runs (18 atoms, 45 k-points, spin-polarised): 12 s (6 steps) and 16 s (7 steps) on 16 vCPUs (AMD EPYC).", "r²SCAN+U single point with band energies, 2 runs (18 atoms, 196 k-points, spin-polarised): 23 s (bands at 106 k-points) and 48 s (bands at 36 k-points) on 16 vCPUs.", "Together these used 81 vCPU-minutes and 6 s of an H100."]}}